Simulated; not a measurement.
{"formula": "BaLaCuTe2Se", "space_group": "Cmcm", "property": "lattice thermal conductivity", "of": {"temperature_K": 600}, "method": {"name": "the phonons' Boltzmann equation with three-phonon, four-phonon and isotope scattering, and wave-like tunnelling between branches, on forces from r²SCAN+rVV10", "program": "The DFT code, phono3py 4.13 and FourPhonon 1.3, with our own scripts for the force constants", "known_error": "In our tests near 300 K, some in PBEsol, crystals that were too anharmonic for this method or had imaginary modes came out at 0.3 to 4 times the measured value."}, "notes": ["The crystal is taken as perfectly ordered, and any mixing of its elements on one kind of site, as in a solid solution, would usually lower the conductivity, and greatly if their masses differ widely.", "Wavevectors q are in the reciprocal axes of the conventional cell.", "The values leave out spin–orbit coupling.", "The remaining notes are on the crystal's structure and ground state.", "r²SCAN+rVV10 puts Cu's and Ag's filled d levels too high, so such a compound's gap is typically 0.6 to 1.1 eV too narrow, and can close.", "With spin–orbit coupling a gap in r²SCAN+rVV10 is usually too narrow, so it needn't be nearer the real one than the gap without."], "caution": "Some of these results are doubtful; see the notes after them.", "values": {"conductivity_W_per_m_K": null}, "structure": {"cell": {"a": 4.448, "b": 14.692, "c": 11.268}, "sites": [["Ba", "4c", 0, 0.272, 0.25], ["La", "4a", 0, 0, 0], ["Cu", "4c", 0, 0.5324, 0.25], ["Te", "8f", 0, 0.3542, 0.5698], ["Se", "4c", 0, 0.9379, 0.25]], "relaxed_in": "r²SCAN+rVV10", "starting_structure": "a calculated one from the Open Quantum Materials Database"}, "ground_state": {"method": "r²SCAN+rVV10", "program": "dft", "energy_above_hull_meV_per_atom": 7, "magnetic_order": "none"}, "notes_on_the_results": {"notes": ["The conductivity isn't settled, since at 600 K the calculated widths of its phonons are on average 42.6% of their frequencies, counting none as over 100%, and we trust this perturbation theory only up to 8%. Without four-phonon scattering, whose calculated rates are unsure once they are so high, the mean width would be 24.1%. The fitted force constants give no imaginary phonon.", "The solution itself came to 0.33 W/(m K), as a mean over directions. That and the figures below may be far off, and count as no values. In our tests, crystals that were too anharmonic mostly came out at 0.4 to 0.9 times their measured conductivities, but CuI at 4 times. The force constants were fitted to the forces in 118 randomly displaced supercells, with Born charges found by perturbation theory with r²SCAN.", "By direction, the solution came to 0.29 W/(m K) along a, 0.30 along b and 0.39 along c.", "The heat capacity is 1.34 MJ/(m³ K). In displacements as large as classical thermal motion's, the cubic forces are 29% of the harmonic ones. The strongest bonds set that figure, which says little of a loosely held atom. Over all the modes, most of which carry little heat, the phonons' widths are on average 42.6% of their frequencies, and would be 24.1% without four-phonon scattering. Four-phonon collisions make 30% of the scattering of those that carry the heat.", "Half of the heat is carried by phonons below 26 cm⁻¹, and nine tenths below 121, in a spectrum that reaches 204. Half is carried by free paths of over 7.3 nm, in modes that hold 0.32% of the heat capacity. Half is carried by phonons that are faster than 1.8 km/s, and half by those that live longer than 4.7 ps. These medians follow whichever modes still carry the heat, so more scattering can raise them.", "By frequency, in steps of 20 cm⁻¹ from zero, the shares of the heat are 32, 30, 13, 7, 5, 3, 2, 2, 1 and 5%. By branch, counted from the lowest at each wavevector, the first 6 carry 28, 11, 23, 0, 1 and 3%, and the other 30 together 33%.", "These are the 8 modes with the largest shares of the heat on this mesh of 750 wavevectors, each with its number of equivalent wavevectors, its frequency, speed and lifetime, and their joint share: branch 3 at q = (0, 1/5, 0), ×2, 14 cm⁻¹, 3.1 km/s, 27 ps, 6.8%; branch 3 at q = (0, 0, 1/5), ×2, 22 cm⁻¹, 3.4 km/s, 16 ps, 6.6%; branch 3 at q = (0, 1/5, 1/5), ×4, 26 cm⁻¹, 3.3 km/s, 10 ps, 6.3%; branch 1 at q = (1/15, 0, 0), ×2, 10 cm⁻¹, 2.0 km/s, 33 ps, 3.9%; branch 1 at q = (0, 1/5, 1/5), ×4, 14 cm⁻¹, 1.6 km/s, 22 ps, 3.3%; branch 2 at q = (0, 0, 1/5), ×2, 12 cm⁻¹, 2.0 km/s, 21 ps, 3.1%; branch 1 at q = (0, 0, 1/5), ×2, 12 cm⁻¹, 1.9 km/s, 19 ps, 2.6%; branch 1 at q = (0, 1/5, 0), ×2, 9 cm⁻¹, 1.9 km/s, 24 ps, 2.3%. The modes nearest Γ also stand for the longer waves that the mesh misses, so their shares, and those of the lowest frequencies, depend on the mesh. The four-phonon rates are sampled at random, so the lifetime and share of a mode that is scattered mostly that way can be far off.", "It would be 49% higher without four-phonon scattering, the same with one isotope of each element, and the same by relaxation times, which treat every collision as resisting the flow. Tunnelling between modes gives 45% of it, or 0.15 W/(m K), which is left out of the shares of the heat above. Our own correction for the longest sound waves, which phono3py's mesh samples poorly, gives 9% of the conductivity. In grains of 100 nm, whose walls scatter every phonon, it is 0.29 W/(m K), or 88% as much. That includes 0.15 W/(m K) of tunnelling, which was calculated again with the walls' scattering added to the modes' widths. Of the heat in those grains, tunnelling aside, half is carried below 30 cm⁻¹ and nine tenths below 141, and the lowest three branches carry 56%. With tunnelling, the conductivity within such a grain is 0.28 W/(m K) along a, 0.26 along b and 0.34 along c. Tunnelling isn't calculated again for the mean values without four-phonon scattering and with one isotope of each element, but is held at 0.15 W/(m K).", "By the fitted force constants, the lowest optical mode at Γ is 39 cm⁻¹, moving the atoms mostly along a, with 94% of its kinetic energy on Cu; and the lowest mode of the waves that double the cell, at q = (0, 0, 1/2), is 29 cm⁻¹, moving the atoms mostly along b, with 39% of its kinetic energy on Te, 24% on Ba, 21% on La and 10% on Se. Under 40 cm⁻¹ the fit can be off by tens of cm⁻¹, and can hide a weak instability. A mode can be low because its atoms are heavy, so these shares needn't show which atom is held most loosely.", "At 600 K its phonons are strongly damped. Heat then also shifts their frequencies, which is left out, and can change the value by a third or more.", "A separate calculation of its harmonic spectrum, by frozen waves, found no imaginary mode at its own wavevectors."]}, "run_times": {"this_property": ["Drawing of randomly displaced supercells: 1 s on 4 vCPUs (AMD EPYC).", "r²SCAN+rVV10 single point, 122 runs: from 13 s (36 atoms, 2×2×2 k-mesh) to 61 s (60 atoms, 12 k-points) on 16 vCPUs (AMD EPYC), summing to 51 min.", "r²SCAN DFPT permittivity and Born charges with their ground state (12 atoms, 80 k-points, further k-points of its own for the field's response): 77 s on 16 vCPUs (AMD EPYC).", "phono3py and FourPhonon, phonon Boltzmann transport with three-phonon scattering and randomly sampled four-phonon processes, after a fit of force constants to given forces (12 atoms, 750 three-phonon q-points): 3.2 min on 16 vCPUs (Intel Xeon).", "Together these used 15 vCPU-hours."]}}